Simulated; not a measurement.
{"formula": "Ru5Pt4", "space_group": "I4/mmm", "property": "orbital make-up of the electronic states", "method": {"name": "r²SCAN, with Löwdin's projections of the states", "program": "our DFT code", "known_error": "In our tests on 61 crystals, our DFT code and VASP agreed within 0.05 eV on a centre and 1 point on a share nine times in ten, but another choice of orbitals often changes a share by 10 to 60% of itself, and typically moves a centre by 0.1 eV, or by 0.3 for an early metal's d and 0.7 for a metal's p."}, "notes": ["Our DFT code projects the states on free atoms' orbitals, made orthogonal by Löwdin's method, and our own script averages over energy, so counts and shares are approximate.", "A shell's centre is the mean energy of the middle 80% of its filled states, over all its element's atoms, and its marks are the means around their 10% and 90% points. Its count includes its share of the bonds, so a formally empty shell has one too.", "Energies are from the Fermi level, and states are counted down to −12 eV. A shell may have gaps between its marks, so its centre is a mean and needn't be a level. Weight in a distant band can pull a mark far out, and the centre too.", "Densities of states are of both spins, and are converged to about 5%, except beside narrow peaks and in dips. Those at the Fermi level are averaged over about 0.1 eV, so beside a steep edge they take in its tail.", "The rest of the states lies in shells that aren't named, such as most elements' outer s, or in no orbital, as between the atoms. Most metals' empty p shells aren't projected on, so their neighbours' counts and shares take in part of that weight.", "These states are calculated without spin–orbit coupling, which would split Pt 5d."], "values": {"filled_shells": {"Ru 4d": {"electrons_per_atom": 7.2, "centre_eV": -3.2, "lower_mark_eV": -6.1, "upper_mark_eV": -0.7}, "Pt 5d": {"electrons_per_atom": 8.8, "centre_eV": -4.12, "lower_mark_eV": -6.5, "upper_mark_eV": -1.4}}, "states_at_the_fermi_level_per_eV_per_atom": 0.85, "mean_states_per_eV_per_atom_in_ranges_from_the_fermi_level": {"−1.5 to 0 eV": 0.97, "−0.3 to 0 eV": 0.84, "0 to 0.3 eV": 0.89, "0 to 1.5 eV": 1.13}, "shares_at_the_fermi_level_percent": {"Ru 4d": 69, "Pt 5d": 24, "the rest": 7}, "states_at_the_fermi_level_per_eV_per_atom_of_its_element": {"Ru 4d": 1.05, "Pt 5d": 0.46}}, "structure": {"cell": {"a": 8.178, "c": 3.839}, "sites": [["Ru", "2a", 0, 0, 0], ["Ru", "8h", 0.3392, 0.3392, 0], ["Pt", "8i", 0.3247, 0, 0]], "relaxed_in": "r²SCAN", "starting_structure": "a calculated one from the Alexandria database"}, "ground_state": {"method": "r²SCAN", "program": "our DFT code", "energy_above_hull_meV_per_atom": 14, "magnetic_order": "none"}, "notes_on_the_results": {"notes": ["Within 1.5 eV of the Fermi level the density of states, per eV and atom and averaged over about 0.1 eV, is highest (1.74) at +0.80 eV. It stays above half of that from +0.18 to +1.18 eV. Within 1.5 eV of the Fermi level it is lowest (0.43) at the upper end of that range."]}, "run_times": {"this_property": ["Our DFT code, r²SCAN single point with density of states (9 atoms, 10×10×10 k-mesh, 19×19×19 k-mesh for the density of states): 23 s on 16 vCPUs (AMD EPYC)."]}}